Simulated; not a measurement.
{"formula": "CsLiBeBr4", "space_group": "P2_1/m", "property": "electric field gradients and quadrupole couplings", "method": {"name": "r²SCAN+rVV10", "program": "dft", "known_error": "In our tests on 74 crystals, 83 quadrupole couplings of various elements lay typically 10% from the measured ones, and within 25% four times in five, though small ones can be far off."}, "notes": ["The gradients are for atoms at rest. Vzz is the tensor's principal value of largest size. A coupling is the size of eQVzz/h, for the isotope's tabulated quadrupole moment Q (Stone, IAEA, INDC(NDS)-0833, 2021). A site's number counts its element's sites in the structure's order.", "The remaining notes are on the crystal's structure and ground state.", "The gap of a halide in r²SCAN+rVV10 is typically 25 to 35% too narrow, by our tests."], "caution": "Some of these results are doubtful; see the notes after them.", "values": {"sites": {"Cs": {"Vzz_1e21_V_per_m2": 1.33, "asymmetry": 0.82, "isotope": "133Cs", "quadrupole_coupling_size_MHz": 0.111, "highest_NQR_line_MHz": 0.022}, "Li": {"Vzz_1e21_V_per_m2": -0.014, "asymmetry": 0.9, "isotope": "7Li", "quadrupole_coupling_size_MHz": 0.013, "highest_NQR_line_MHz": 0.007}, "Be": {"Vzz_1e21_V_per_m2": -0.12, "asymmetry": 0.96, "isotope": "9Be", "quadrupole_coupling_size_MHz": 0.153, "highest_NQR_line_MHz": 0.088}, "Br1": {"Vzz_1e21_V_per_m2": 22.2, "asymmetry": 0.7, "Vzz_axis": "towards a neighbouring Be", "isotope": "79Br", "quadrupole_coupling_size_MHz": 166, "highest_NQR_line_MHz": 89.4}, "Br2": {"Vzz_1e21_V_per_m2": 19.9, "asymmetry": 0.19, "Vzz_axis": "towards a neighbouring Be", "isotope": "79Br", "quadrupole_coupling_size_MHz": 149, "highest_NQR_line_MHz": 74.8}, "Br3": {"Vzz_1e21_V_per_m2": 17.0, "asymmetry": 0.17, "Vzz_axis": "towards a neighbouring Be", "isotope": "79Br", "quadrupole_coupling_size_MHz": 127, "highest_NQR_line_MHz": 63.7}}}, "structure": {"cell": {"a": 5.961, "b": 7.324, "c": 9.533, "beta": 106.8}, "sites": [["Cs", "2e", 0.2269, 0.25, 0.3862], ["Li", "2e", 0.6197, 0.25, 0.9949], ["Be", "2e", 0.13, 0.25, 0.7952], ["Br", "2e", 0.0439, 0.25, 0.9993], ["Br", "2e", 0.8286, 0.25, 0.6044], ["Br", "4f", 0.3584, 0.0103, 0.7913]], "relaxed_in": "r²SCAN+rVV10", "starting_structure": "a calculated one from the Alexandria database"}, "ground_state": {"method": "r²SCAN+rVV10", "program": "dft", "energy_above_hull_meV_per_atom": 18, "magnetic_order": "none"}, "notes_on_the_results": {"notes": ["By Löwdin's projections, Br1's p orbital along the axis of Vzz holds 1.64 electrons, and the two across it 1.89 each on average; Br2's p orbital along the axis of Vzz holds 1.63 electrons, and the two across it 1.84 each on average; Br3's p orbital along the axis of Vzz holds 1.67 electrons, and the two across it 1.88 each on average. These counts move charge from anions to cations, so they compare only between sites with like neighbours, and to about 0.03 electron. In our tests such counts followed large changes of a gradient, but not always those of about 10%.", "Where the asymmetry is near 1, Vzz's sign and axis say little."]}, "run_times": {"this_property": ["r²SCAN+rVV10 single point with electric field gradients (14 atoms, 108 k-points): 17 s on 16 vCPUs (Intel Xeon).", "r²SCAN+rVV10 single point (14 atoms, 108 k-points): 13 s on 16 vCPUs (Intel Xeon).", "Together these used 8.0 vCPU-minutes."]}}